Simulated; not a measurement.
{"formula": "UPdSn", "space_group": "P6_3/mmc", "property": "altermagnetism and spin splitting", "method": {"name": "r²SCAN", "program": "dft", "known_error": "Its classing of a given order agreed with a second analysis for all 137 antiferromagnets in our tests, so it is as sure as the calculated order and structure."}, "notes": ["These values belong to the calculated collinear order, which may well not be the real one, and another order would have others.", "The values leave out spin–orbit coupling.", "The remaining notes are on the crystal's structure and ground state.", "A partly filled 5f shell has several states in r²SCAN, and a calculation can end in one that is up to 0.1 eV per atom above the lowest, with another gap and another ranking of the magnetic orders. In our tests, r²SCAN's volumes for metals with moments on uranium ran from 4% too small to 7% too large.", "The moments on uranium are the spins alone, without the orbital moment, which opposes the spin and is usually as large or larger. The real moments on uranium, and their order, may be quite different, and in many such metals they vanish.", "DFT can miss strong correlation in the 5f bands of uranium, so the real states at the Fermi level may be quite different.", "r²SCAN can give a metal moments that are too large, or that the real one lacks, and can choose the wrong order."], "values": {"is_altermagnet": false, "largest_spin_moment_within_a_sphere_μB": 2.49, "best_other_order_less_best_altermagnet_meV_per_magnetic_atom": -309}, "measured": ["Measured on UPdSn (antiferromagnetic phase, P63mc): ordered moment 2 μB (for U).", "Measured on UPdSn (GaGeLi type, P63mc): ordered moment 2 μB (for U, approximate value)."], "structure": {"cell": {"a": 4.948, "c": 5.916}, "sites": [["U", "2a", 0, 0, 0], ["Pd", "2c", "1/3", "2/3", 0.25], ["Sn", "2d", "1/3", "2/3", 0.75]], "relaxed_in": "r²SCAN", "starting_structure": "a calculated one from the Materials Project"}, "ground_state": {"method": "r²SCAN", "program": "dft", "energy_above_hull_meV_per_atom": 0, "magnetic_order": "antiferromagnetic"}, "notes_on_the_results": {"notes": ["In the calculated order, spins are parallel out to 2.96 Å, and opposed in 2/3 of the U–U pairs at 4.95 Å and in 2/3 at 5.77 Å. The real crystal's pattern can be another.", "It isn't an altermagnet, since a translation takes one spin's atoms to the other's, which makes the two spins' bands the same at every k-point. Of the orders that were searched, the best altermagnet lies 309 meV per U higher. That compares the best order of each sort on the structure and k-points of the search's rougher runs, and so leaves out what each gains by relaxing."]}}